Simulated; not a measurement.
{"formula": "ZnAs2", "space_group": "P2_1/c", "property": "relaxed structure and ground state", "method": {"name": "B3LYP", "program": "dft", "in_general": "The crystal is relaxed with density functional theory in a plane-wave PAW code, using B3LYP, a hybrid functional that was fitted to molecules, with a fifth of exact exchange, with spin. DFT starts from a learned potential's guess (PET-MAD or PET-OMat) where that lies near the starting structure, and from the starting structure too where the guess goes far. A few collinear magnetic orders are tried wherever a moment survives, and the relaxation keeps the starting symmetry unless such an order lowers it. All this is at 0 K, for perfectly ordered crystals, without zero-point energy, spin–orbit coupling, a Hubbard U or long-range dispersion forces. Here r²SCAN relaxes each crystal first and searches its magnetic orders. B3LYP then relaxes it again on a coarser k-mesh, and its energy is corrected to the usual mesh by the change that r²SCAN shows between the two. In HSE06, where we tested it, that leaves an error of about 2 meV per atom in an insulator, and up to 20 in a metal. Where both functionals give a crystal no moments and a gap of over 0.15 eV, and r²SCAN shows that the coarser mesh displaces its structure, that is corrected in the same way."}, "values": {"volume_Å3_per_atom": 24.85, "density_g_per_cm3": 4.79, "formation_energy_eV_per_atom": -0.247, "band_gap_eV": 1.16, "least_direct_gap_eV": 1.16, "magnetic_order": "none"}, "structure": {"cell": {"a": 9.478, "b": 7.857, "c": 8.204, "beta": 102.52}, "sites": [["Zn", "4e", 0.0797, 0.2486, 0.3942], ["Zn", "4e", 0.3886, 0.5986, 0.2232], ["As", "4e", 0.0688, 0.7449, 0.8928], ["As", "4e", 0.2376, 0.5138, 0.4351], ["As", "4e", 0.2427, 0.5101, 0.9344], ["As", "4e", 0.3829, 0.576, 0.7193]], "relaxed_in": "B3LYP", "starting_structure": "a measured one from the Crystallography Open Database", "before_relaxation": {"space_group": "P2_1/c", "cell": {"a": 9.287, "b": 7.691, "c": 8.01, "beta": 102.28}, "sites": [["Zn", "4e", 0.0809, 0.2479, 0.3957], ["Zn", "4e", 0.3925, 0.5963, 0.2207], ["As", "4e", 0.0691, 0.7468, 0.8919], ["As", "4e", 0.2401, 0.513, 0.4345], ["As", "4e", 0.2414, 0.5082, 0.9368], ["As", "4e", 0.3803, 0.5776, 0.7226]]}}, "measured": ["Measured at an unlisted temperature: a = 9.287 Å, b = 7.691 Å, c = 8.010 Å and β = 102.28° (Fleet, Acta Crystallographica B 30, 122, 1974; COD 2106677). The relaxed volume is 6.7% larger. In the measured cell, the relaxed fractional coordinates put every atom within 0.05 Å of its measured place."], "notes_on_the_results": {"notes": ["Relaxed ZnAs₂: space group P2_1/c, 24 atoms in the primitive cell, 24.85 Å³ per atom, 4.79 g/cm³", "Neighbours: Zn1 has 4 As (2 at 2.47, 1 at 2.53 and 1 at 2.54 Å) [ZnAs₄ tetrahedron]. Zn2 has 4 As (1 at 2.52, 1 at 2.56 and 2 at 2.57 Å) [ZnAs₄ tetrahedron, angles 105 to 124°]. As1 has 2 As at 2.45 and 2.46 Å and 2 Zn at 2.47 Å. As2 has 2 As at 2.46 and 2.49 Å and 2 Zn at 2.54 and 2.57 Å. As3 has 2 As at 2.45 and 2.48 Å and 2 Zn at 2.53 and 2.57 Å. As4 has 2 As at 2.48 and 2.49 Å and 2 Zn at 2.52 and 2.56 Å.", "Formation energy: −0.247 eV per atom, from hcp Zn (space group P6_3/mmc) and grey As (space group R-3m).", "Magnetism: no moments.", "r²SCAN had relaxed the crystal to 23.25 Å³ per atom.", "Band gap (B3LYP): 1.16 eV, direct, at Γ. On this structure r²SCAN's gap is 0.43 eV, and direct."]}, "run_times": {"this_calculation": ["The learned potential PET-MAD, first guess at the structure, which DFT may not use (24 atoms): 23 s on 4 vCPUs (AMD EPYC).", "r²SCAN single point, 4 runs (24 atoms): from 13 s (72 k-points) to 19 s (3×3×3 k-mesh, spin-polarised) on 16 vCPUs (AMD EPYC), summing to 65 s.", "r²SCAN single point (24 atoms, 18 k-points): 14 s on 4 vCPUs (AMD EPYC).", "r²SCAN relaxation (24 atoms, 36 k-points, 5 steps): 23 s on 16 vCPUs (AMD EPYC).", "B3LYP relaxation (24 atoms, 18 k-points, 6 steps): 4.1 min on 16 vCPUs (AMD EPYC).", "r²SCAN single point with band energies, 2 runs (24 atoms, 40 k-points): 11 s (bands at 5 k-points) and 51 s (bands at 99 k-points) on 16 vCPUs.", "B3LYP single point (24 atoms, 30 k-points): 56 s on 32 vCPUs (AMD EPYC).", "B3LYP single point with band energies (24 atoms, 30 k-points, bands at 2 k-points): 49 s on 32 vCPUs (AMD EPYC).", "Together these used 2.7 vCPU-hours."]}}